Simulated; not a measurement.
{"formula": "BiMg2O2(PO4)", "space_group": "Pnma", "property": "point defect", "of": {"defect": "Bi vacancy"}, "method": {"name": "r²SCAN supercell at one k-point, searched from several starting structures in PBEsol, corrected for its size, and set against HSE06's band edges", "program": "VASP 6.6.1, with our DFT code for the band edges and the permittivity, and pydefect 0.10.1 for the correction", "known_error": "This sort of defect wasn't checked systematically, but donors' levels deeper than 0.1 eV were 0.4 eV from measured ones on average, and anion vacancies' 0.6 eV, and localised holes were up to 0.8 eV too deep; formation energies were 0.5 eV off for Schottky and Frenkel pairs, nearly all in halides, and a like calculation of neutral oxygen vacancies was 0.8 eV off."}, "notes": ["Charges from +3 to −3 were calculated, in a supercell of 80 atoms whose images lie 9.4 Å apart. There, at one mean-value k-point, away from Γ, VASP relaxed 45 defect structures with PBEsol, and then, with r²SCAN, the best at each charge that the defect held. A relaxation stops, often at its first step in the second functional, once it is predicted to gain under 4 meV more in the first or 8 meV in the second, and that gain is counted. One that runs out of steps may have up to 50 meV left. The size correction (after Kumagai and Oba) uses a static permittivity of 7.6 to 16.2 by axis.", "The remaining notes are on the crystal's structure and ground state.", "With spin–orbit coupling a gap in r²SCAN is usually too narrow, so it needn't be nearer the real one than the gap without."], "caution": "Some of these results are doubtful; see the notes after them.", "values": {"host_band_gap_eV": 5.08, "stable_charges": null, "transition_levels": [{"charges": "-1/-2", "above_valence_band_eV": null, "below_conduction_band_eV": null}, {"charges": "-2/-3", "above_valence_band_eV": 3.14, "below_conduction_band_eV": 1.94, "kind": "hole localised at the defect"}], "formation_energy_with_fermi_level_at_valence_band_top_eV": {"+2": 2.9, "+1": 3.67, "-1": null, "-2": 8.26, "-3": 11.4}, "formation_energy_with_fermi_level_in_mid_gap_eV": 3.17, "growth_for_these_energies": {"favours_the_defect": "most", "chemical_potentials_from_elements_at_0_K_eV": {"Bi": -1.78}, "in_equilibrium_with": ["O₂ gas at 1000 K and 1 bar", "solid MgO from the Materials Project", "solid Mg₃(PO₄)₂ from the Materials Project"]}, "opposite_growth": {"chemical_potentials_from_elements_at_0_K_eV": {"Bi": 0.0}, "in_equilibrium_with": ["elemental Bi"], "adds_to_formation_energy_eV": 1.78}, "unpaired_electrons": {"-2": 1, "-3": 0}, "capture_of_a_carrier": {"charge_before": -2, "captures": "electron", "zero_phonon_line_eV": 1.94, "relaxation_energy_eV": 1.03, "mean_phonon_energy_meV": 58, "huang_rhys_factor": 17.7, "classical_barrier_to_nonradiative_capture_eV": 0.2, "emission_peak_if_radiative_eV": 0.92, "emission_width_at_300_K_eV": 0.64}}, "structure": {"cell": {"a": 11.901, "b": 5.286, "c": 7.808}, "sites": [["Bi", "4c", 0.0971, 0.25, 0.0088], ["Mg", "4c", 0.4011, 0.25, 0.1906], ["Mg", "4c", 0.4058, 0.25, 0.7984], ["P", "4c", 0.1983, 0.25, 0.4823], ["O", "4c", 0.2551, 0.25, 0.3068], ["O", "4c", 0.284, 0.25, 0.6274], ["O", "8d", 0.0045, 0.5019, 0.8281], ["O", "8d", 0.1245, 0.0077, 0.4946]], "relaxed_in": "r²SCAN", "starting_structure": "a calculated one from the Materials Project"}, "ground_state": {"method": "r²SCAN", "program": "our DFT code", "energy_above_hull_meV_per_atom": 0, "magnetic_order": "none"}, "notes_on_the_results": {"notes": ["Aligned by the mean electrostatic potential, HSE06's valence-band top lies 0.57 eV below r²SCAN's, and its conduction-band bottom 0.22 eV above r²SCAN's, whose gap is 4.29 eV with the supercell's settings. These values leave out spin–orbit coupling, which narrows the ground state's gap by 0.45 eV. Unless it is said below, a deep level stays put while those edges move, so its depth changes by that edge's shift.", "The level (−1/−2) isn't given: a further hole may well be held like the one before it, but this method can't show how deeply. At the level (−2/−3) the hole is localised on a single O (one with 1 Bi and 2 Mg neighbours). Its energy is taken from the orbital that it empties, in the distorted cell with that orbital filled, since r²SCAN would spread it out, and moves with the valence-band top from r²SCAN to HSE06.", "At a charge of −3, its 4 nearest O (at first 2.19 to 2.23 Å away) move about 0.25 Å outwards. At a charge of +1, one O atom nearby moves 2.5 Å, into the empty site, and then has 2 O at 1.46 Å. At a charge of +2, with one unpaired electron and 82% of the atoms' spin on three O, one O atom nearby moves 2.6 Å, into the empty site, and then has 2 O at 1.37 Å. At a charge of −2 the defect has the localised hole. 60% of its orbital is on one O, with 27% in all on two more O nearby. The first O's 2 bonds to Mg, of 1.92 Å, lengthen by 0.07 Å, and its bond to Bi, of 2.09 Å, lengthens by 0.14 Å.", "At a charge of +3 it or the atoms near it can rearrange, but the best such structure that was found misses being stable by 0.19 eV where it comes nearest: one O atom nearby moves 1.8 Å, into the empty site, and then has 2 O at 1.34 to 1.50 Å, while one other O atom moves 1.6 Å towards the site, and 4 atoms have between them formed 3 O–O bonds of 1.34 to 1.54 Å.", "At a charge of −2 the defect can capture an electron from the conduction-band bottom, which frees 1.94 eV. The atoms then move, by 2.9 amu^½ Å in mass-weighted distance, and give 1.03 eV to phonons, so the emission peaks at 0.92 eV. Of that relaxation, 0.38 eV is the correction for the cell's size, mostly for the ions' polarisation beyond it. The motion and its forces are only those within the cell. By the forces that set off that motion, the phonons' mean energy is 58 meV, and so the Huang–Rhys factor is 18. That makes the band 0.57 eV wide at half its height in the cold, and 0.64 eV at 300 K. The two states' parabolas cross 0.20 eV up, which is the classical barrier to capture without light. Any error in HSE06's gap passes into these energies. Stiff modes rule the phonons' mean energy, so the Huang–Rhys factor is a lower bound. The electron is taken from its band's edge, though by this method it first traps itself in this crystal, by 0.45 eV, which would lower the zero-phonon line by as much. In our tests in GaN, this method's emission peaks were 0.15 to 0.9 eV too low.", "At a charge of +2 and +1 at least one starting structure didn't settle, or rearranged the whole cell, and is left out. At a charge of −1 or above, the vacancy's holes can bond the anions around it in many ways. So further starting structures brought those anions together, or moved one towards the empty site. The most promising new structures, if any, were also relaxed in r²SCAN, and count where it finds them clearly lower. A still lower one isn't ruled out.", "These further numbers aren't settled. A state at a charge of −1 isn't counted, since this method can't put a further, loosely held hole on the same footing as the trapped first one. If it is counted, then by r²SCAN's own states, at +3, +2, +1, 0, −1, −2 and −3, without the trapped one, (+1/−1) lies 1.56 eV above the valence-band top, and (−1/−2) lies 1.98 eV above the valence-band top.", "With the Fermi level at the conduction-band bottom, Mg on Bi's site and a distant vacancy of Mg together cost 0.9 eV less, so there this vacancy may turn into such a pair. By this method a hole also traps itself in the perfect crystal, by 0.78 eV, so no more than the rest of its depth binds it to the defect. Whether a charge more positive than −1 is stable isn't known, since that turns on an energy that this method can't give.", "These numbers aren't settled, and are only for information. The charges that came out stable are +2, +1, −2 and −3. With the Fermi level at the valence-band top, the formation energy came out at 3.09 eV at a charge of +3, 5.40 eV at 0 and 8.01 eV or less at −1. A bound isn't a run's energy, but that of the next charge with a weakly bound carrier added. Counted from the valence-band top, the runs put the level (+2/+1) at 0.77 eV and the level (+1/−2) at 1.53 eV.", "O₂ is taken as no richer than at 1000 K and 1 bar, and all else is at 0 K. With the Fermi level less than 1.28 eV below the conduction-band bottom its energy is below zero, so it would form until it had pushed the Fermi level back.", "The size correction reaches 2.5 eV, so the energy at a charge of −3 is less sure. Only the nearest neighbours are listed, so longer bonds may be left out. In such a compound of Bi, HSE06's gap may be too wide as well as too narrow, and the levels' depths err with it. The edges' error also passes into the formation energies of charged states, and of those with a shallow or localised carrier.", "The remaining notes are on the crystal's structure and ground state.", "The ground state's band edges weren't searched for again with spin–orbit coupling, so its gap with that may be too wide.", "Without spin–orbit coupling, a wide gap in r²SCAN of an oxide of Bi is typically within about 10% of the measured edge of absorption."]}, "run_times": {"this_property": ["Our DFT code, r²SCAN single point (40 atoms, 24 k-points): 18 s on 4 vCPUs (AMD EPYC).", "Our DFT code, HSE06 single point with band energies (40 atoms, 18 k-points, bands at 3 k-points): 3.0 min on 16 vCPUs (AMD EPYC).", "Our DFT code, r²SCAN single point with band energies (40 atoms, 54 k-points, bands at 4 k-points): 22 s on 16 vCPUs (Intel Xeon).", "Our DFT code, r²SCAN DFPT Γ-point phonons, permittivity and Born charges with their ground state (40 atoms, 24 k-points, further k-points of its own for the field's response): 3.3 min on 16 vCPUs (AMD EPYC).", "pydefect, finite-size charge corrections, 57 runs: 2 to 5 s each on 4 vCPUs, summing to 2.2 min.", "Its runs, timed or not, include those on the perfect crystal, and any on an element, but not those behind its hull of competing phases."]}}